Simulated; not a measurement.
{"material": "Sr2Pd3P3", "space_group": "Immm (71)", "method": "Plane-wave PAW DFT in our DFT code, on a perfect, fully ordered crystal, which may really be disordered, or stable only at another pressure or temperature. The main method, r²SCAN, relaxed it at 0 K within its space group, and searched its primitive cell for a lower electronic or magnetic state. Its Fermi surface is in r²SCAN, PBEsol, LAK (the meta-GGA of Lebeda, Aschebrock and Kümmel), HSE06 and r²SCAN with spin–orbit coupling, all from that structure and any moments, with no further search. Spin–orbit coupling is left out unless it's named. The interpolated bands were cut into sheets at a row of energies, for a thermal mean at 295 K, and Chambers's formula was summed over the electrons' semiclassical orbits on them, without magnetic breakdown. Except in any section on phonons, the scattering isn't calculated. Every state is assumed to have either the same mean free path λ or the same relaxation time, whose size then cancels from the weak-field Hall coefficient. In r²SCAN, PBEsol, LAK, HSE06 and r²SCAN with spin–orbit coupling the sheets are the program's coarser ones, since the run with the usual ones failed. The Hall tensors for assumed scattering in r²SCAN, PBEsol, LAK, HSE06 and r²SCAN with spin–orbit coupling, at 295 K, and any bands' parts of them, come instead from further runs, in which our own code summed the weak-field limit of Chambers's formula over the sheets' triangles, with no orbits. Those sheets were cut at the usual accuracy, though in PBEsol, LAK, HSE06 and r²SCAN with spin–orbit coupling without the program's optional refinement.", "definitions": "The Hall tensor R is that of E = (R B) × J, and is negative for electrons. Its mean is a third of its trace. The Hall density is 1/|eR|, from that mean, and counts the carriers only for a single round pocket. ρλ is the resistivity times an equal path, and its mean is that of the mean conductivity. The Hall mobility is the size of the mean R over the mean resistivity, so in an anisotropic metal it mixes directions. It's left out where the anisotropy is extreme, or puts it above the mobility for every choice of axes. The ballistic conductance is per area of the named plane. x lies along a, y in the plane of a and b, and z at right angles to both.", "tests": "Our tests, as shares of a Hall tensor's largest component (or of 0.5e-10 m³/C, if that is more), for assumed scattering: in the main method, finer meshes and sheets moved about 4,000 metals' tensors at 0 K by a median 0.3%, about one in 100 by over 10%, and the worst by 56%. Our own sum over the triangles stands in for the orbits where the usual sheets failed, where ρλ differs over tenfold between directions, or where the tensors at 0 and 295 K lie very far apart. In PBEsol, VASP with BoltzTraP2 repeated 131 cells of up to 8 atoms within a median 2.5% for equal paths and 5% for equal times, though a tenth were over about 20% off, and the worst 73%. The finer settings moved the mean transverse magnetoresistance at 100 T nm by a median 0.3% of itself and up to 20%, where it's over 0.001%. HSE06's k-mesh is twice as coarse as the others', and neither it nor the phonons' meshes were tested.", "lab_check": "Our Hall coefficients missed their lab check, which was fixed beforehand for equal paths. In 15 nonmagnetic compounds at room temperature, two of them silicides and none an aluminide, the main method's differed from the measured ones by a median 59%, with one sign wrong, and 5 of 14 elements' signs were wrong too. For equal times the compounds' differed by 57%, with no sign wrong. With the phonons' own scattering they differed by 39%, with no sign wrong, in the 14 that gave a value. Most of the measurements are of films or were read off figures, and three doubtful ones were left out. Other studies of three of our worst misses, which we looked for only afterwards, differ from those used by up to tenfold and lie nearer to ours, so these figures may overstate our errors up to twofold.", "doubts": ["Some of these results are doubtful; see the notes after them."], "with_the_phonons'_scattering": "Its phonons weren't calculated, so its stability is unchecked too.", "Hall_coefficient_at_295_K_for_assumed_scattering_1e-10_m3_C": {"r²SCAN": {"equal_mean_free_paths": {"field along a": 5.21, "field along b": 10.4, "field along c": 1.03, "mean": 5.56}, "equal_relaxation_times": {"field along a": -2.75, "field along b": 5.71, "field along c": 0.79, "mean": 1.25}}, "PBEsol": {"equal_mean_free_paths": {"field along a": 6.01, "field along b": 9.38, "field along c": 0.696, "mean": 5.36}, "equal_relaxation_times": {"field along a": -1.15, "field along b": 4.72, "field along c": 0.485, "mean": 1.35}}, "LAK": {"equal_mean_free_paths": {"field along a": 5.01, "field along b": 11.1, "field along c": 1.02, "mean": 5.71}, "equal_relaxation_times": {"field along a": -3.1, "field along b": 6.37, "field along c": 0.574, "mean": 1.28}}, "HSE06": {"equal_mean_free_paths": {"field along a": 4.39, "field along b": 9.81, "field along c": 1.24, "mean": 5.15}, "equal_relaxation_times": {"field along a": -5.5, "field along b": 5.49, "field along c": 0.685, "mean": 0.226}}, "r²SCAN with spin–orbit coupling": {"equal_mean_free_paths": {"field along a": 4.64, "field along b": 9.9, "field along c": 0.81, "mean": 5.12}, "equal_relaxation_times": {"field along a": -3.52, "field along b": 6.01, "field along c": 0.595, "mean": 1.03}}}, "its_mean_for_equal_paths": {"sign": "All 5 methods with a value have it positive, though they share that assumption.", "range_across_methods_1e-10_m3_C": 0.59, "as_percent_of_their_mean_size": 11.0}, "from_that_mean": {"r²SCAN": {"sign": "as of holes", "Hall_density_1e22_per_cm3": 1.12, "Hall_density_per_atom": 0.215, "Hall_mobility_for_each_nm_of_path_cm2_V_s": 2.01}, "PBEsol": {"sign": "as of holes", "Hall_density_1e22_per_cm3": 1.16, "Hall_density_per_atom": 0.223, "Hall_mobility_for_each_nm_of_path_cm2_V_s": 1.97}, "LAK": {"sign": "as of holes", "Hall_density_1e22_per_cm3": 1.09, "Hall_density_per_atom": 0.209, "Hall_mobility_for_each_nm_of_path_cm2_V_s": 2.06}, "HSE06": {"sign": "as of holes", "Hall_density_1e22_per_cm3": 1.21, "Hall_density_per_atom": 0.232, "Hall_mobility_for_each_nm_of_path_cm2_V_s": 1.77}, "r²SCAN with spin–orbit coupling": {"sign": "as of holes", "Hall_density_1e22_per_cm3": 1.22, "Hall_density_per_atom": 0.233, "Hall_mobility_for_each_nm_of_path_cm2_V_s": 1.79}}, "by_band_in_r²SCAN_for_equal_paths": {"about": "The bands near the Fermi level, upwards in energy, but for those with next to no part. Two that a screw axis sticks together on a face of the zone count as one.", "bands": [{"percent_of_the_conductivity": 1.3, "part_of_the_mean_Hall_coefficient_1e-10_m3_C": 1.54}, {"percent_of_the_conductivity": 25.8, "part_of_the_mean_Hall_coefficient_1e-10_m3_C": 6.83}, {"percent_of_the_conductivity": 32.1, "part_of_the_mean_Hall_coefficient_1e-10_m3_C": -1.38}, {"percent_of_the_conductivity": 22.8, "part_of_the_mean_Hall_coefficient_1e-10_m3_C": -0.813}, {"percent_of_the_conductivity": 18.0, "part_of_the_mean_Hall_coefficient_1e-10_m3_C": -0.621}]}, "magnetoresistance": {"about": "The rise of the resistivity in a field, in % and to no finer than 0.001, for equal paths. It depends only on the field times the path. A mean is over fields and currents along x, y and z. These values have no lab check.", "transverse_mean": {"r²SCAN": {"100 T nm": 4.6, "1000 T nm": 100.0}, "PBEsol": {"100 T nm": 5.0, "1000 T nm": 100.0}, "LAK": {"100 T nm": 4.3, "1000 T nm": 99.0}, "HSE06": {"100 T nm": 4.0, "1000 T nm": 96.0}, "r²SCAN with spin–orbit coupling": {"100 T nm": 4.1, "1000 T nm": 100.0}}, "longitudinal_mean": {"r²SCAN": {"100 T nm": 1.7, "1000 T nm": 30.0}, "PBEsol": {"100 T nm": 1.7, "1000 T nm": 30.0}, "LAK": {"100 T nm": 1.7, "1000 T nm": 30.0}, "HSE06": {"100 T nm": 1.9, "1000 T nm": 38.0}, "r²SCAN with spin–orbit coupling": {"100 T nm": 1.5, "1000 T nm": 32.0}}, "in_r²SCAN_at_100_T_nm": {"field along x": {"current along x": 0.68, "current along y": 1.6, "current along z": 9.5}, "field along y": {"current along x": 0.8, "current along y": 0.67, "current along z": 10.0}, "field along z": {"current along x": 3.1, "current along y": 2.2, "current along z": 3.7}}}, "Fermi_surface": {"r²SCAN": {"rho_lambda_1e-16_ohm_m2": {"along a": 20.9, "along b": 22.6, "along c": 60.3, "mean": 27.6}, "mean_speed_1e5_m_s": 5.52, "ballistic_conductance_1e15_S_m2": {"(001)": 0.153, "(100)": 0.306, "(010)": 0.289, "(110)": 0.327, "(101)": 0.306, "(011)": 0.288, "(111)": 0.326}}, "PBEsol": {"rho_lambda_1e-16_ohm_m2": {"along a": 20.7, "along b": 22.5, "along c": 56.4, "mean": 27.2}, "mean_speed_1e5_m_s": 5.12, "ballistic_conductance_1e15_S_m2": {"(001)": 0.161, "(100)": 0.308, "(010)": 0.29, "(110)": 0.331, "(101)": 0.308, "(011)": 0.289, "(111)": 0.33}}, "LAK": {"rho_lambda_1e-16_ohm_m2": {"along a": 20.9, "along b": 22.7, "along c": 60.7, "mean": 27.7}, "mean_speed_1e5_m_s": 5.57, "ballistic_conductance_1e15_S_m2": {"(001)": 0.151, "(100)": 0.308, "(010)": 0.289, "(110)": 0.326, "(101)": 0.308, "(011)": 0.287, "(111)": 0.325}}, "HSE06": {"rho_lambda_1e-16_ohm_m2": {"along a": 21.5, "along b": 22.7, "along c": 81.8, "mean": 29.1}, "mean_speed_1e5_m_s": 6.79, "ballistic_conductance_1e15_S_m2": {"(001)": 0.126, "(100)": 0.298, "(010)": 0.285, "(110)": 0.317, "(101)": 0.297, "(011)": 0.284, "(111)": 0.316}}, "r²SCAN with spin–orbit coupling": {"rho_lambda_1e-16_ohm_m2": {"along a": 21.3, "along b": 22.8, "along c": 69.4, "mean": 28.5}, "mean_speed_1e5_m_s": 5.38, "ballistic_conductance_1e15_S_m2": {"(001)": 0.14, "(100)": 0.298, "(010)": 0.283, "(110)": 0.321, "(101)": 0.297, "(011)": 0.282, "(111)": 0.32}}}, "at_0_K": {"Hall_coefficient_1e-10_m3_C": {"r²SCAN": {"equal_mean_free_paths": {"field along a": 4.63, "field along b": 11.0, "field along c": 1.04, "mean": 5.56}, "equal_relaxation_times": {"field along a": -3.27, "field along b": 5.79, "field along c": 0.778, "mean": 1.1}}}, "largest_change_of_a_component_with_finer_meshes_and_sheets_in_r²SCAN": {"equal_mean_free_paths": {"1e-10_m3_C": 0.059, "percent_of_the_largest_component": 0.5}, "equal_relaxation_times": {"1e-10_m3_C": 0.03, "percent_of_the_largest_component": 0.5}}}, "copper_calculated_likewise": {"Hall_coefficient_at_295_K_1e-10_m3_C": {"with_the_phonons'_scattering": {"r²SCAN": -0.399, "PBEsol": -0.389, "RPBE": -0.477}, "equal_mean_free_paths": {"r²SCAN": -0.357, "PBEsol": -0.358, "LAK": -0.35, "HSE06": -0.375}, "equal_relaxation_times": {"r²SCAN": -0.452, "PBEsol": -0.453, "LAK": -0.444, "HSE06": -0.472}}, "transverse_magnetoresistance_at_100_T_nm_percent": {"r²SCAN": 0.027, "PBEsol": 0.027, "LAK": 0.027, "HSE06": 0.028}}, "structure_in_r²SCAN": {"conventional_cell": {"lengths_A": [4.2013, 4.242, 34.3403], "angles_deg": [90.0, 90.0, 90.0]}, "primitive_vectors_A": [[-2.1007, 2.121, 17.1702], [2.1007, -2.121, 17.1702], [2.1007, 2.121, -17.1702]], "fractional_sites": [["Sr", 0.1775, 0.1775, 0.0], ["Sr", 0.8225, 0.8225, 0.0], ["Sr", 0.0727, 0.5727, 0.5], ["Sr", 0.9273, 0.4273, 0.5], ["Pd", 0.0, 0.0, 0.0], ["Pd", 0.5, 0.5, 0.0], ["Pd", 0.2507, 0.7507, 0.5], ["Pd", 0.7493, 0.2493, 0.5], ["Pd", 0.3899, 0.8899, 0.5], ["Pd", 0.6101, 0.1101, 0.5], ["P", 0.2887, 0.2887, 0.0], ["P", 0.7113, 0.7113, 0.0], ["P", 0.3544, 0.3544, 0.0], ["P", 0.6456, 0.6456, 0.0], ["P", 0.46, 0.96, 0.5], ["P", 0.54, 0.04, 0.5]]}, "notes_on_the_results": {"doubts": ["In HSE06 the program warned of a possible lower state, with a gap or unpaired spins, though true metals can get that warning too. None was searched for.", "For a field along at least one axis, the Hall coefficient's sign depends on the scattering.", "In r²SCAN its ρλ differs 2.9-fold between directions, so a polycrystal's Hall coefficient can lie far from this mean."]}, "run_times": ["relaxation of the crystal in our DFT code, with no result as it ran out of memory: 73 s on 32 vCPUs (AMD EPYC).", "relaxation of the crystal in our DFT code, with no result as it ran out of memory: 286 s on one H100.", "relaxation of the crystal in our DFT code, with no result as it ran out of memory: 334 s on 60 vCPUs (Intel Xeon).", "r²SCAN relaxation of the crystal, with a search for lower electronic states, in our DFT code (16 atoms): 702 s on 32 vCPUs (Intel Xeon).", "r²SCAN Fermi sheets at 295 K, with their orbits in a magnetic field, in our DFT code, in which at least one calculation stopped for want of memory: 407 s on 16 vCPUs (AMD EPYC).", "r²SCAN Fermi sheets at 295 K, with their orbits in a magnetic field, in our DFT code (16 atoms): 309 s on 16 vCPUs (AMD EPYC).", "r²SCAN Fermi sheets at 0 K, with their orbits in a magnetic field, in our DFT code (16 atoms): 271 s on 16 vCPUs (Intel Xeon).", "PBEsol Fermi sheets at 295 K, with their orbits in a magnetic field, in our DFT code, in which at least one calculation stopped for want of memory: 364 s on 16 vCPUs (Intel Xeon).", "PBEsol Fermi sheets at 295 K, with their orbits in a magnetic field, in our DFT code (16 atoms): 385 s on 16 vCPUs (Intel Xeon).", "LAK Fermi sheets at 295 K, with their orbits in a magnetic field, in our DFT code, in which at least one calculation stopped for want of memory: 319 s on 16 vCPUs (AMD EPYC).", "LAK Fermi sheets at 295 K, with their orbits in a magnetic field, in our DFT code (16 atoms): 376 s on 16 vCPUs (Intel Xeon).", "HSE06 Fermi sheets at 295 K, with their orbits in a magnetic field, in our DFT code, in which at least one calculation stopped for want of memory: 2,148 s on 16 vCPUs (Intel Xeon).", "HSE06 Fermi sheets at 295 K, with their orbits in a magnetic field, in our DFT code (16 atoms): 809 s on 16 vCPUs (Intel Xeon).", "r²SCAN with spin–orbit coupling Fermi sheets at 295 K, with their orbits in a magnetic field, in our DFT code, in which at least one calculation stopped for want of memory, 2 runs: 105 to 144 s each on 16 vCPUs (AMD EPYC, Intel Xeon).", "r²SCAN with spin–orbit coupling Fermi sheets at 295 K, with their orbits in a magnetic field, in our DFT code, in which at least one calculation stopped for want of memory: 510 s on 32 vCPUs (AMD EPYC 9755).", "r²SCAN with spin–orbit coupling Fermi sheets at 295 K, with their orbits in a magnetic field, in our DFT code (16 atoms): 553 s on 32 vCPUs (AMD EPYC).", "r²SCAN Fermi sheets at 0 K, with their orbits in a magnetic field, in our DFT code, in which at least one calculation stopped for want of memory: 153 s on 16 vCPUs (Intel Xeon).", "r²SCAN Fermi sheets at 0 K, with their orbits in a magnetic field, in our DFT code (16 atoms): 296 s on 32 vCPUs (AMD EPYC).", "r²SCAN Fermi sheets at 295 K, for the sum over their triangles, in our DFT code, in which at least one calculation stopped for want of memory (16 atoms): 610 s on 16 vCPUs (Intel Xeon).", "r²SCAN Fermi sheets at 295 K, for the sum over their triangles, in our DFT code (16 atoms): 605 s on 32 vCPUs (AMD EPYC).", "PBEsol Fermi sheets at 295 K, for the sum over their triangles, in our DFT code (16 atoms): 356 s on 16 vCPUs (Intel Xeon).", "LAK Fermi sheets at 295 K, for the sum over their triangles, in our DFT code (16 atoms): 762 s on 16 vCPUs (Intel Xeon).", "HSE06 Fermi sheets at 295 K, for the sum over their triangles, in our DFT code (16 atoms): 1,829 s on 16 vCPUs (AMD EPYC).", "r²SCAN with spin–orbit coupling Fermi sheets at 295 K, for the sum over their triangles, in our DFT code, in which at least one calculation stopped for want of memory: 283 s on 16 vCPUs (AMD EPYC).", "r²SCAN with spin–orbit coupling Fermi sheets at 295 K, for the sum over their triangles, in our DFT code, in which at least one calculation stopped for want of memory: 1,326 s on 32 vCPUs (Intel Xeon).", "r²SCAN with spin–orbit coupling Fermi sheets at 295 K, for the sum over their triangles, in our DFT code (16 atoms): 1,276 s on 32 vCPUs (Intel Xeon)."]}